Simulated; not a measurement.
{"formula": "ZrSnGe2O7", "space_group": "C2", "property": "effective masses", "method": {"name": "r²SCAN without spin–orbit coupling or phonons, as the bare bands' conductivity masses, averaged over each edge's carriers at 300 K", "program": "The DFT code and BoltzTraP2 26.3.1", "known_error": "In our tests against HSE06 with spin–orbit coupling, r²SCAN's mean masses were 8% off for the electrons of 12 semiconductors and 13% off for the holes of nine, which were mostly too light."}, "notes": ["A carrier's mass is the harmonic mean over directions.", "The distance to the next band is the least at one k-point, among the states within 0.1 eV of the edge.", "Spin–orbit coupling on its heavy atoms can change the masses markedly.", "Coordinates of k are in the reciprocal axes of the conventional cell.", "The remaining notes are on the crystal's structure and ground state.", "The gap in r²SCAN is typically 20 to 30% too narrow, by our tests."], "caution": "Some of these results are doubtful; see the notes after them.", "structure": {"cell": {"a": 7.2, "b": 8.723, "c": 4.869, "beta": 100.3}, "sites": [["Zr", "2a", 0, 0, 0], ["Sn", "2a", 0, 0.4004, 0], ["Ge", "4c", 0.2196, 0.6837, 0.432], ["O", "2b", 0, 0.6179, 0.5], ["O", "4c", 0.1255, 0.1995, 0.2478], ["O", "4c", 0.1892, 0.849, 0.2248], ["O", "4c", 0.1984, 0.0336, 0.7517]], "relaxed_in": "r²SCAN", "starting_structure": "a calculated one from the Open Quantum Materials Database"}, "values": {"electron_mass_mₑ": 1.9, "electron_masses_by_direction_mₑ": {"at 3° from the normal to the ab plane": 1.4, "at 3° from a": 2.0, "along b": 3.2}, "electron_density_of_states_mass_mₑ": 5.3, "effective_density_of_conduction_states_at_300_K_per_cm3": 3e+20, "conduction_bottom_at": "zone-boundary point k = (0.5, 0.5, −0.5)", "distance_to_the_next_conduction_band_eV": 0.41, "hole_mass_mₑ": 2.5, "hole_masses_by_direction_mₑ": {"at 4° from [101]": 1.2, "along b": 3.6, "at 18° from [10−1]": 8.3}, "hole_density_of_states_mass_mₑ": 5.3, "effective_density_of_valence_states_at_300_K_per_cm3": 3e+20, "valence_top_at": "near k = (0.48, 0, 0.23)", "distance_to_the_next_valence_band_eV": 1.66}, "ground_state": {"method": "r²SCAN", "program": "dft", "energy_above_hull_meV_per_atom": 94, "magnetic_order": "none"}, "notes_on_the_results": {"notes": ["HSE06 puts the conduction bottom at zone-boundary point k = (0, 0, 0.5), so the electrons' masses may differ from these."]}, "run_times": {"this_property": ["r²SCAN single point with band energies, 2 runs (11 atoms, 64 k-points): 14 s (bands at 1 k-point) and 21 s (bands at 113 k-points) on 4 vCPUs (AMD EPYC).", "r²SCAN single point with band energies, 4 runs (11 atoms, 64 k-points): from 16 s (bands at 284 k-points) to 19 s (bands at 320 k-points) on 16 vCPUs (AMD EPYC), summing to 68 s.", "BoltzTraP2, band interpolation and Boltzmann transport (11 atoms, 3 bands, 623 irreducible k-points): 9 s on 4 vCPUs (AMD EPYC).", "Together these used 21 vCPU-minutes."]}}